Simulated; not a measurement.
{"formula": "TmNi2B2C", "space_group": "I4/mmm", "property": "surface energy and work function", "of": {"face": "(1 0 1)", "terminations": ["Tm, with Ni at 0.82 Å beneath it as cut", "Ni, with B at 0.36 Å beneath it as cut"]}, "method": {"name": "r²SCAN on a slab", "program": "our DFT code", "known_error": "In our r²SCAN tests, work functions were 0.2 eV too low on average and up to 0.7 (37 faces of 16 crystals), and five elements' mean surface energies within 21% of measurement; compounds' are untested."}, "notes": ["The slab has no spin, so any moment that Ni would take up at the face is left out.", "The surface stress is rough: in our test on one face of a metal, it went from 0.8 to 1.9 N/m with the mesh and the thickness.", "The slab's two sides differ, so its energy and stress are their means, and any pair of numbers is in the order of the terminations.", "The slab is bare and stoichiometric. A learned potential (PET-OMat) chose its cut and starting positions, from which r²SCAN relaxed it, with its middle held. A reconstruction may have been missed, and no other thickness was tried.", "The remaining notes are on the crystal's structure and ground state.", "Tm is calculated as trivalent, with its 4f electrons held in the core, so their moment and levels are left out. Its PAW file is pslibrary's, regenerated with an added f projector that was set by agreement with VASP."], "structure": {"cell": {"a": 3.464, "c": 10.494}, "sites": [["Tm", "2a", 0, 0, 0], ["Ni", "4d", 0, 0.5, 0.25], ["B", "4e", 0, 0, 0.3582], ["C", "2b", 0, 0, 0.5]], "relaxed_in": "r²SCAN", "starting_structure": "a calculated one from the Materials Project", "slab": {"atoms": 30, "thickness_A": 16.4, "surface_cell": {"a": 3.46, "b": 5.79, "gamma": 107.4}}}, "values": {"mean_surface_energy_J_per_m2": 2.52, "work_function_eV": [2.87, 4.82], "mean_tensile_surface_stress_averaged_over_directions_N_per_m": 1.0, "outer_atoms_move_out_from_slab_middle_A": [{"Tm": -0.23}, {"Ni": -0.23}]}, "ground_state": {"method": "r²SCAN", "program": "our DFT code", "energy_above_hull_meV_per_atom": 0, "magnetic_order_without_4f_moments": "none"}, "notes_on_the_results": {"notes": ["The cut breaks 20.9 Tm–Ni (3.14 Å), 10.4 Ni–B (2.07 Å), 10.4 Ni–Ni (2.45 Å), 10.4 Tm–C (2.45 Å) and 5.2 Tm–Tm (3.46 Å) bonds per nm², besides 20.9 Tm–B (2.87 Å) contacts, for the two new faces together.", "Another cut of this face gives 2.27 J/m²."]}, "run_times": {"this_property": ["The learned potential PET-OMat, first guess at the structure, which DFT may not use (6 atoms): 7 s on 4 vCPUs (AMD EPYC).", "The learned potential PET-OMat, screening and relaxations of candidate slabs, 3 runs (at most 112 atoms): from 42 s (1 face) to 3.4 min (12 faces) on 16 vCPUs (AMD EPYC), summing to 5.0 min.", "Our DFT code, r²SCAN relaxation in a fixed cell, 4 runs (cell with vacuum): from 23 s (18 atoms, 121 k-points, 5 steps) to 3.2 min (60 atoms, 42 k-points, 5 steps) on 16 vCPUs (Intel Xeon), summing to 6.6 min.", "Our DFT code, r²SCAN single point, 5 runs: from 20 s (18 atoms, 256 k-points, cell with vacuum) to 3.2 min (60 atoms, 80 k-points, cell with vacuum) on 16 vCPUs (Intel Xeon), summing to 7.3 min.", "Our DFT code, r²SCAN single point, 3 runs (6 atoms): from 63 s (3,328 k-points) to 2.4 min (3,600 k-points) on 4 vCPUs (Intel Xeon), summing to 5.0 min.", "Together these used 5.4 vCPU-hours.", "These runs were for 4 cuts of its faces together."]}}